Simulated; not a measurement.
{"formula": "TiV3Ga2C2", "space_group": "P3m1", "property": "plasma frequency and Fermi velocity", "method": {"name": "r²SCAN", "program": "The DFT code and BoltzTraP2 26.3.1", "known_error": "In our tests on 28 metals, its plasma frequencies missed the measured ones by 13% in the median and were mostly too high, most of all in the magnets Fe and FeSn, at 1.7 and 2.6 times the measured."}, "notes": ["BoltzTraP2 interpolated the bands from 236 irreducible k-points. The sums over the Fermi surface are at 300 K, without spin–orbit coupling. The plasma frequency is Drude's, unscreened. All electrons are taken to have one mean free path λ, which isn't calculated. Correlations that make electrons heavier are left out."], "structure": {"cell": {"a": 2.945, "c": 12.966}, "sites": [["Ti", "1a", 0, 0, 0], ["V", "1a", 0, 0, 0.3321], ["V", "1b", "1/3", "2/3", 0.4998], ["V", "1b", "1/3", "2/3", 0.8227], ["Ga", "1a", 0, 0, 0.6611], ["Ga", "1b", "1/3", "2/3", 0.1706], ["C", "1c", "2/3", "1/3", 0.4156], ["C", "1c", "2/3", "1/3", 0.9072]], "relaxed_in": "r²SCAN", "starting_structure": "a calculated one, made by putting other elements into a structure from the Materials Project or the Crystallography Open Database and relaxing it with the learned potential PET-OMat"}, "values": {"plasma_frequency_eV": 2.95, "rms_fermi_velocity_1e5_m_per_s": 3.08, "resistivity_times_mean_free_path_1e-16_ohm_m2": 19.0, "lowest_plasma_frequency_eV": 2.08, "highest_plasma_frequency_eV": 3.29, "resistivity_times_mean_free_path_along_best_axis_1e-16_ohm_m2": 15.6, "resistivity_times_mean_free_path_along_worst_axis_1e-16_ohm_m2": 33.0}, "ground_state": {"method": "r²SCAN", "program": "dft", "energy_above_hull_meV_per_atom": 2, "magnetic_order": "none"}, "notes_on_the_results": {"notes": ["The plasma frequency is 3.29 eV in the ab plane and 2.08 along c, with a root mean square of 2.95. On their own k-mesh, these sums have 0.43 states per eV and atom at the Fermi level.", "The resistivity times λ is 15.6 × 10⁻¹⁶ Ω m² in the ab plane and 33.0 along c, with a harmonic mean of 19.0."]}, "run_times": {"this_property": ["r²SCAN single point with band energies, 2 runs (8 atoms, 507 k-points): 19 s (bands at 101 k-points) and 24 s (bands at 236 k-points) on 4 vCPUs (AMD EPYC).", "r²SCAN single point with band energies (8 atoms, 507 k-points, bands at 320 k-points): 12 s on 16 vCPUs (AMD EPYC).", "BoltzTraP2, band interpolation and Boltzmann transport, 2 runs (8 atoms, 7 bands): 5 s (101 irreducible k-points) and 5 s (236 irreducible k-points) on 4 vCPUs (AMD EPYC).", "Together these used 6.7 vCPU-minutes."]}}